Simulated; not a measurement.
{"formula": "Ba2CuAgP2", "space_group": "P-6m2", "property": "Bader charges", "method": {"name": "r²SCAN+rVV10, with Bader's analysis of the density", "program": "our DFT code", "known_error": "In our tests on over 100 crystals, our DFT code's and VASP's mean charges of an element differed by 0.01 e in the median, and by about 0.3 e at most, in perchlorates, where our DFT code's match a calculation with all the electrons."}, "notes": ["Sites are numbered by element in the order of the structure's list, and are given only where an element's atoms differ by 0.05 e or more.", "A Bader charge is not an oxidation state: in a salt it's usually smaller, and in an alloy it also counts how the atoms share the space.", "Our own script averages the atoms' charges, and gives any maximum of the density on a bond between two like atoms of a non-metal or metalloid to those atoms.", "Electrons between the atoms, as in an electride, count as an atom's unless the density has a maximum there."], "caution": "The crystal's structure or ground state is in some doubt; see the notes after the results.", "structure": {"cell": {"a": 4.349, "c": 8.975}, "sites": [["Ba", "2g", 0, 0, 0.2471], ["Cu", "1c", "1/3", "2/3", 0], ["Ag", "1f", "2/3", "1/3", 0.5], ["P", "1d", "1/3", "2/3", 0.5], ["P", "1e", "2/3", "1/3", 0]], "relaxed_in": "r²SCAN+rVV10", "starting_structure": "a calculated one from the Open Quantum Materials Database"}, "values": {"mean_charges_e": {"Ba": 1.32, "Cu": 0.0, "Ag": -0.17, "P": -1.23}, "charges_of_unlike_sites_e": {"P1": -1.15, "P2": -1.32}, "mean_basin_volumes_Å3": {"Ba": 25.9, "Cu": 18.1, "Ag": 21.9, "P": 27.6}}, "ground_state": {"method": "r²SCAN+rVV10", "program": "our DFT code", "energy_above_hull_meV_per_atom": 26, "magnetic_order": "none"}, "notes_on_the_results": {"notes": ["The remaining notes are on the crystal's structure and ground state.", "The ground state's bands, in r²SCAN+rVV10, touch or overlap only slightly, and that functional can close a real gap."]}, "run_times": {"this_property": ["Our DFT code, r²SCAN+rVV10 single point with Bader charges (6 atoms, 864 k-points): 28 s on 4 vCPUs (AMD EPYC)."]}}